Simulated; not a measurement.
{"material": "amorphous SiO₂/largely crystalline HfO₂ with an oxide layer of 75% Ce and 25% Eu", "family": "dipole layers between amorphous silica and largely crystalline hafnia", "design": {"dopant": "Eu", "codopant": "Ce", "share": 75}, "added_cations_1e14_per_cm2": {"Ce": 5.44, "Eu": 1.81}, "method": "Learned potentials made this structure. NEP89 quenched the two films, and PET-MAD relaxed them, and then, with every mass set to 25 u, melted the middle of the stack at 5000 K, held it at 3200 K for 4.5 ps, cooled it to 1400 K in 9 ps and then to 100 K, and relaxed it. r²SCAN in VASP at 420 eV (PAW, Γ point, dipole correction) then relaxed it for up to 12 steps, towards 0.12 eV/Å. Atoms tagged 0 stayed where the potentials put them, and those tagged 2 moved as one body. A threshold shift is the vacuum step of a blank, which is the same stack with a layer of HfO₂, less this stack's. The learned potential is poor for open 4f shells, so it melted Y in place of Eu, and only the DFT relaxation tells the two apart. There Eu is trivalent, with its 4f electrons held in the core, so their levels are left out of the gap. Our DFT code has no PAW file of Eu, Gd or Yb with 4f in the core, so VASP calculated these cells. The undoped ones are our DFT code's.", "check_against_measurements": "This method missed its check: for six elements, differences between mean shifts were 0.32 V off, where 0.25 was allowed and predicting no change gives 0.44. That supports a large change's direction, and not its size. The other quantities are unchecked. No measured shift was compared for Ce. No measured shift was compared for Eu.", "limits": "There is no silicon channel, gate metal or fixed charge, and the layer was put at the interface by hand. The potentials have no explicit long-range electrostatics. PET-MAD's energies favour large dipoles more than r²SCAN's do, so it probably exaggerates differences between layers. The slab's free faces can set its gap. The melt's height is fixed by an assumed volume for each oxide, which the added thickness mostly repeats.", "note": "This is one small glass. Its step scatters from glass to glass by 0.6 to 1.2 V, depending on the layer, so only the mean of many is a prediction. A state's shares are of its weight inside VASP's PAW spheres, and another division would give other shares.", "zero_of_the_shifts": "The blank only adds HfO₂ to HfO₂, which should shift nothing, yet its vacuum step lies 0.26 ± 0.05 V from that of the stack with no layer, for an unknown cause. So the zero of these shifts is unsure by about that much, and those from the blank were mostly more negative than the measured ones.", "threshold_shift_of_all_cells_V": {"mean": -0.483, "standard_error": 0.062, "cells": 123, "mean_from_the_stack_with_no_layer": -0.203}, "r2SCAN": {"vacuum_step_hafnia_less_silica_eV": -1.305, "slab_gap_eV": 1.393, "highest_filled_state_shares": {"O": 0.9, "Si": 0.0, "Hf": 0.07, "Ce": 0.03, "Eu": 0.0}, "lowest_empty_state_shares": {"O": 0.01, "Si": 0.0, "Hf": 0.0, "Ce": 0.99, "Eu": 0.0}, "threshold_shift_V": -0.061, "largest_force_left_eV_per_angstrom": 0.521, "dopants": {"Ce": {"effective_coordination_number": 4.45, "oxygen_bond_angstrom": 2.148, "share_of_its_oxygens_on_Si": 0.52, "share_of_its_oxygens_on_Hf": 0.36}, "Eu": {"effective_coordination_number": 5.29, "oxygen_bond_angstrom": 2.323, "share_of_its_oxygens_on_Si": 0.73, "share_of_its_oxygens_on_Hf": 0.45}}, "Si_O_Si_bridges": 38, "oxygens_on_one_Si": 20, "O_O_bonds": 0}, "structure_from_the_learned_potentials": {"cell_angstrom": [10.5, 10.5, 30.0], "elements": "O O O O O Si Si O Si Si Si Si O O O O O O Si O O O Si O Si Si O Si Si O O O O O O Si O O O O Si O O O O Si Si Si O O O Si Si Si O O O O O O O Si O O O Si O O Si Si O O Hf O O O Hf Hf O O O O Hf O O Hf O O Hf O Hf O O O Hf O O O O O Hf Hf O O O O O O O Hf O O O O O O O Hf Hf Hf Hf O O O O O Hf O O Hf Hf O O Hf Hf O O Hf Hf O Hf Hf O O O Ce Ce Eu O Ce O Ce O O O O Ce O O Ce O O O O O O Eu", "tags": "00011101110100101100001110110011101000110001010010101100001001111000111112211211212111211122221112222112222221121112112221112222221211211211122111111111111111111111111", "positions_angstrom": [[0.65, 7.372, 8.892], [7.923, 1.244, 9.121], [8.606, 9.774, 6.108], [2.895, 9.692, 14.603], [4.644, 9.259, 12.535], [7.476, 6.953, 10.311], [7.054, 9.508, 6.551], [7.234, 3.195, 10.487], [8.38, 2.767, 9.433], [6.957, 9.373, 15.172], [3.577, 5.791, 7.483], [4.276, 10.164, 13.906], [9.646, 9.429, 8.416], [1.666, 3.479, 5.556], [8.936, 7.68, 10.457], [0.365, 2.667, 7.654], [10.003, 6.864, 16.971], [4.05, 7.06, 10.788], [6.63, 6.561, 7.286], [2.725, 1.775, 7.178], [2.504, 6.864, 6.884], [7.392, 6.573, 8.731], [1.872, 4.036, 12.569], [2.784, 8.429, 17.089], [6.257, 4.283, 11.1], [6.426, 0.661, 8.858], [5.836, 0.43, 10.327], [9.66, 5.333, 16.582], [10.016, 9.482, 6.848], [9.395, 3.806, 5.783], [9.806, 2.705, 10.136], [9.862, 1.772, 16.711], [3.325, 3.666, 17.237], [0.58, 0.2, 6.664], [0.551, 9.527, 15.802], [1.262, 1.297, 7.667], [8.175, 3.65, 8.096], [7.003, 2.709, 5.857], [5.049, 4.74, 10.14], [5.384, 6.788, 13.071], [0.353, 3.848, 6.507], [1.536, 0.612, 9.096], [5.041, 6.431, 7.575], [2.574, 4.166, 13.999], [3.737, 4.37, 6.737], [5.014, 7.788, 11.866], [5.783, 1.675, 6.166], [3.136, 2.977, 6.172], [6.892, 7.983, 16.027], [4.432, 2.27, 5.439], [6.885, 1.422, 13.356], [7.929, 3.869, 6.51], [3.636, 5.53, 10.361], [2.009, 8.765, 15.691], [6.676, 9.743, 8.124], [6.801, 7.912, 6.381], [5.627, 1.62, 7.801], [6.175, 0.134, 5.724], [0.441, 4.911, 12.63], [0.434, 5.36, 7.124], [0.163, 8.031, 6.431], [10.194, 8.456, 9.636], [8.984, 6.275, 13.561], [7.22, 5.632, 11.243], [6.419, 8.07, 10.955], [0.928, 6.899, 7.337], [2.892, 5.455, 8.914], [7.207, 5.324, 6.399], [5.542, 2.357, 13.479], [9.752, 4.82, 13.745], [2.737, 4.765, 11.417], [0.387, 9.211, 10.866], [10.174, 2.669, 18.672], [1.558, 0.146, 22.548], [10.302, 8.252, 24.558], [8.411, 6.452, 19.059], [6.836, 7.818, 19.219], [3.306, 1.563, 23.032], [10.298, 9.217, 20.713], [0.066, 4.033, 20.265], [6.807, 0.193, 24.503], [1.716, 7.34, 14.949], [10.304, 6.812, 23.035], [6.814, 1.213, 20.891], [1.926, 7.387, 12.246], [8.637, 5.053, 20.461], [5.054, 7.926, 22.744], [1.79, 6.519, 18.869], [1.396, 0.159, 20.316], [5.164, 6.429, 18.769], [5.055, 9.399, 24.133], [8.566, 5.398, 22.549], [3.305, 0.194, 24.504], [8.552, 7.924, 22.747], [3.45, 2.582, 19.008], [3.29, 1.243, 20.858], [8.081, 5.057, 16.175], [6.801, 8.252, 24.561], [5.054, 2.677, 22.741], [6.806, 5.442, 24.504], [5.055, 4.149, 24.132], [1.613, 5.314, 20.488], [5.558, 3.571, 12.381], [10.308, 5.443, 24.508], [3.305, 5.444, 24.506], [3.306, 8.254, 24.559], [8.566, 0.146, 22.549], [1.557, 5.396, 22.549], [10.307, 0.192, 24.506], [9.689, 10.36, 17.067], [0.574, 9.95, 18.487], [8.555, 2.675, 22.746], [3.438, 6.593, 20.868], [5.459, 9.998, 15.01], [6.692, 6.597, 20.903], [1.554, 7.924, 22.748], [8.442, 3.687, 18.981], [3.501, 7.782, 18.875], [3.303, 6.814, 23.033], [6.802, 6.813, 23.035], [1.555, 9.399, 24.134], [6.869, 9.235, 20.645], [8.623, 1.129, 18.848], [1.574, 1.828, 18.934], [5.06, 0.15, 22.548], [10.307, 3.002, 24.556], [8.555, 9.398, 24.134], [6.803, 3.003, 24.557], [1.558, 2.675, 22.744], [1.557, 4.148, 24.133], [8.625, 10.355, 20.449], [3.307, 3.002, 24.558], [7.993, 10.454, 15.809], [5.127, 5.207, 20.466], [6.804, 1.565, 23.033], [10.248, 1.32, 20.862], [10.343, 6.479, 20.901], [8.558, 4.148, 24.133], [4.976, 10.368, 20.376], [6.844, 4.023, 20.811], [6.871, 2.471, 19.286], [10.306, 1.561, 23.032], [5.056, 5.399, 22.547], [3.196, 4.05, 20.354], [8.817, 3.553, 13.796], [0.504, 1.124, 10.932], [7.303, 10.35, 11.856], [2.378, 5.266, 15.73], [0.009, 4.327, 17.542], [10.314, 7.733, 18.947], [4.308, 1.251, 13.439], [6.882, 6.447, 14.514], [1.559, 2.506, 12.14], [5.809, 3.115, 14.876], [0.054, 5.02, 15.185], [5.181, 8.977, 18.827], [5.494, 4.271, 16.809], [9.199, 0.402, 11.997], [5.264, 3.756, 18.993], [0.362, 7.754, 12.983], [8.476, 9.062, 18.567], [6.801, 2.594, 17.209], [4.698, 5.761, 15.688], [5.024, 1.248, 18.94], [7.442, 8.854, 13.69], [3.032, 9.307, 20.115], [7.972, 2.271, 15.342]]}, "structure_after_r2SCAN": {"cell_angstrom": [10.5, 10.5, 30.0], "elements": "O O O O O Si Si O Si Si Si Si O O O O O O Si O O O Si O Si Si O Si Si O O O O O O Si O O O O Si O O O O Si Si Si O O O Si Si Si O O O O O O O Si O O O Si O O Si Si O O Hf O O O Hf Hf O O O O Hf O O Hf O O Hf O Hf O O O Hf O O O O O Hf Hf O O O O O O O Hf O O O O O O O Hf Hf Hf Hf O O O O O Hf O O Hf Hf O O Hf Hf O O Hf Hf O Hf Hf O O O Ce Ce Eu O Ce O Ce O O O O Ce O O Ce O O O O O O Eu", "tags": "00011101110100101100001110110011101000110001010010101100001001111000111112211211212111211122221112222112222221121112112221112222221211211211122111111111111111111111111", "positions_angstrom": [[0.65, 7.372, 8.892], [7.923, 1.244, 9.121], [8.606, 9.774, 6.108], [2.844, 9.814, 14.414], [4.65, 9.284, 12.462], [7.5, 6.989, 10.289], [7.054, 9.508, 6.551], [7.248, 3.227, 10.463], [8.392, 2.768, 9.427], [6.91, 9.56, 15.215], [3.577, 5.791, 7.483], [4.264, 10.233, 13.777], [9.646, 9.429, 8.416], [1.666, 3.479, 5.556], [8.955, 7.721, 10.439], [0.365, 2.667, 7.654], [10.063, 6.985, 16.644], [4.06, 7.137, 10.693], [6.63, 6.561, 7.286], [2.725, 1.775, 7.178], [2.504, 6.864, 6.884], [7.392, 6.573, 8.731], [1.856, 4.168, 12.564], [2.741, 8.676, 16.931], [6.286, 4.343, 11.051], [6.426, 0.661, 8.858], [5.853, 0.436, 10.341], [9.589, 5.462, 16.396], [10.016, 9.482, 6.848], [9.395, 3.806, 5.783], [9.823, 2.688, 10.13], [9.934, 2.013, 16.491], [3.296, 3.889, 17.114], [0.58, 0.2, 6.664], [0.504, 9.652, 15.587], [1.262, 1.297, 7.667], [8.175, 3.65, 8.096], [7.003, 2.709, 5.857], [5.094, 4.832, 10.086], [5.411, 6.815, 12.954], [0.353, 3.848, 6.507], [1.536, 0.612, 9.096], [5.041, 6.431, 7.575], [2.432, 4.342, 14.045], [3.737, 4.37, 6.737], [5.032, 7.83, 11.782], [5.783, 1.675, 6.166], [3.136, 2.977, 6.172], [6.893, 8.271, 16.215], [4.432, 2.27, 5.439], [6.873, 1.473, 13.198], [7.929, 3.869, 6.51], [3.661, 5.58, 10.34], [1.978, 8.919, 15.526], [6.676, 9.743, 8.124], [6.801, 7.912, 6.381], [5.627, 1.62, 7.801], [6.175, 0.134, 5.724], [0.398, 4.974, 12.442], [0.434, 5.36, 7.124], [0.163, 8.031, 6.431], [10.211, 8.473, 9.618], [9.012, 6.535, 13.356], [7.273, 5.668, 11.212], [6.456, 8.128, 10.908], [0.928, 6.899, 7.337], [2.892, 5.455, 8.914], [7.207, 5.324, 6.399], [5.507, 2.376, 13.31], [9.634, 5.015, 13.455], [2.824, 4.823, 11.452], [0.369, 9.282, 10.838], [10.24, 2.848, 18.484], [1.634, 0.412, 22.226], [10.378, 8.517, 24.236], [8.499, 6.697, 18.723], [6.9, 8.064, 18.758], [3.381, 1.828, 22.71], [10.383, 9.464, 20.417], [0.144, 4.288, 19.998], [6.883, 0.458, 24.181], [1.728, 7.468, 14.825], [10.379, 7.077, 22.713], [6.889, 1.453, 20.603], [1.882, 7.412, 12.068], [8.704, 5.333, 20.16], [5.13, 8.191, 22.422], [1.875, 6.666, 18.515], [1.467, 0.388, 20.033], [5.199, 6.663, 18.46], [5.131, 9.665, 23.811], [8.642, 5.663, 22.227], [3.38, 0.459, 24.182], [8.627, 8.189, 22.425], [3.521, 2.794, 18.874], [3.373, 1.488, 20.581], [8.009, 5.222, 16.036], [6.877, 8.517, 24.239], [5.13, 2.943, 22.419], [6.882, 5.708, 24.182], [5.131, 4.414, 23.81], [1.677, 5.539, 20.191], [5.516, 3.621, 12.278], [10.383, 5.708, 24.186], [3.381, 5.71, 24.184], [3.381, 8.519, 24.237], [8.642, 0.411, 22.227], [1.633, 5.662, 22.227], [10.383, 0.457, 24.184], [9.716, 10.61, 16.863], [0.646, 10.212, 18.217], [8.631, 2.94, 22.424], [3.49, 6.867, 20.547], [5.398, 10.124, 14.946], [6.772, 6.869, 20.544], [1.63, 8.19, 22.426], [8.545, 3.913, 18.743], [3.568, 8.003, 18.648], [3.379, 7.079, 22.711], [6.878, 7.078, 22.713], [1.631, 9.664, 23.812], [6.952, 9.482, 20.224], [8.677, 1.351, 18.578], [1.653, 2.065, 18.698], [5.135, 0.416, 22.226], [10.383, 3.267, 24.234], [8.631, 9.663, 23.812], [6.879, 3.269, 24.235], [1.634, 2.94, 22.422], [1.633, 4.413, 23.811], [8.693, 10.571, 20.163], [3.383, 3.268, 24.236], [7.986, 10.681, 15.675], [5.218, 5.48, 20.161], [6.88, 1.83, 22.711], [10.31, 1.582, 20.534], [10.429, 6.744, 20.572], [8.634, 4.414, 23.811], [5.074, 10.592, 20.072], [6.924, 4.299, 20.52], [6.941, 2.742, 19.044], [10.382, 1.827, 22.71], [5.132, 5.664, 22.225], [3.272, 4.31, 20.14], [8.545, 3.868, 13.46], [0.576, 1.172, 10.96], [7.391, 10.4, 11.796], [1.998, 5.38, 15.863], [0.104, 4.54, 17.313], [10.415, 7.961, 18.62], [4.284, 1.284, 13.23], [6.921, 6.706, 14.458], [1.565, 2.612, 12.153], [5.7, 3.066, 14.747], [-0.147, 5.042, 14.953], [5.2, 9.207, 18.542], [5.408, 4.34, 16.555], [9.291, 0.434, 12.135], [5.31, 3.975, 18.759], [0.403, 7.922, 12.927], [8.613, 9.295, 18.255], [6.872, 2.836, 17.008], [5.103, 6.059, 15.486], [5.094, 1.483, 18.67], [7.364, 8.95, 13.747], [3.08, 9.558, 19.84], [8.015, 2.486, 15.133]]}, "run_times": ["melt and quench of 2 cells with the learned potential PET-MAD, 64 runs (167 atoms): 2,068 to 5,262 s each on 4 vCPUs (AMD EPYC, Intel Xeon).", "r²SCAN relaxation in VASP, 128 runs (167 atoms): 1,281 to 13,931 s each on 16 vCPUs (AMD EPYC, Intel Xeon).", "HSE06 single point in VASP, 4 runs (167 atoms): 1,666 to 3,541 s each on 16 vCPUs (AMD EPYC, Intel Xeon)."]}